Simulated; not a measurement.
{"formula": "Pd8Cu3", "space_group": "C2/m", "property": "magnetic moments under pressure", "method": {"name": "r²SCAN, from cells of slightly less and more volume with the shape and atoms relaxed, at 0 K", "program": "dft", "known_error": "In our tests of r²SCAN on three strongly magnetic metals, the net moment's fall with pressure was within 12% of the measured one in two of them, but three times too small in YFe₂, and in 29 crystals whose d ln m/d ln V was 1 or more, another meta-GGA found no magnetic order in half, and typically differed by a factor of two in the rest."}, "caution": "The crystal's structure or ground state is in some doubt; see the notes after the results.", "structure": {"cell": {"a": 8.642, "b": 3.796, "c": 9.779, "beta": 104.89}, "sites": [["Pd", "4i", 0.1838, 0, 0.2732], ["Pd", "4i", 0.2727, 0, 0.9093], ["Pd", "4i", 0.3668, 0, 0.5448], ["Pd", "4i", 0.4556, 0, 0.1824], ["Cu", "2a", 0, 0, 0], ["Cu", "4i", 0.0897, 0, 0.6341]], "relaxed_in": "r²SCAN", "starting_structure": "a calculated one from the Alexandria database"}, "values": {"log_moment_slope_with_log_volume": 2.23, "hydrostatic_bulk_modulus_GPa": 177}, "ground_state": {"method": "r²SCAN", "program": "dft", "energy_above_hull_meV_per_atom": 12, "magnetic_order": "ferromagnetic", "kind_of_order_is_decided_in_this_method": false}, "notes_on_the_results": {"notes": ["With 2% less and more volume (steps of 0.02 in ln V), and the shape and atoms relaxed, in the same magnetic order, the pressure changes by +3.73 and −3.35 GPa, which is a bulk modulus of 177 GPa. Each 1% of volume changes a by 0.32%, b by 0.35% and c by 0.34%, and the angles too.", "The integral of the spin density's size, which is 0.14 μB per atom, changes by −4.32% when squeezed and by +4.59% when stretched, so d ln m/d ln V is 2.23. The net moment changes by −0.055 and +0.058 μB per formula unit.", "The remaining notes are on the crystal's structure and ground state.", "The magnetic order is undecided, since the lowest states are too close to rank with confidence. DFT often gives a metal weak moments that the real one lacks, so this one's may not be real."]}, "run_times": {"this_property": ["r²SCAN relaxation in a fixed cell, 9 runs (11 atoms, 540 k-points, spin-polarised): from 24 s to 2.4 min (both of those: 3 steps) on 16 vCPUs, summing to 11 min."]}}